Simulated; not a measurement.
{"formula": "GdCrSeO6", "space_group": "P-31c", "property": "band gap", "method": {"name": "HSE06, without phonons or spin–orbit coupling", "program": "dft", "known_error": "In our tests on 44 magnetic insulators of 3d metals, HSE06 missed the measured gap, mostly an edge of absorption, by 0.7 eV on average, and was usually too wide."}, "notes": ["Whether the gap is direct is judged in the zone of the magnetic cell, which is twice as large as the crystal's primitive cell and folds its bands.", "Excitations within a partly filled d shell can absorb light far below this gap.", "HSE06 with spin–orbit coupling isn't set up here for magnets.", "The remaining notes are on the crystal's structure and ground state.", "r²SCAN+U can choose the wrong magnetic order, or give one to a crystal that really has none."], "values": {"band_gap_eV": 3.8, "gap_type": "direct", "least_direct_gap_eV": 3.8, "band_gap_with_spin_orbit_eV": null, "sizes_of_the_largest_moments_within_atomic_spheres_μB": {"Gd": 6.88, "Cr": 2.41}}, "structure": {"cell": {"a": 4.985, "c": 9.812}, "sites": [["Gd", "2b", 0, 0, 0], ["Cr", "2c", "1/3", "2/3", 0.25], ["Se", "2d", "2/3", "1/3", 0.25], ["O", "12i", 0.0248, 0.3813, 0.6453]], "relaxed_in": "r²SCAN+U (U = 1 eV on Cr)", "starting_structure": "a calculated one from the Open Quantum Materials Database"}, "ground_state": {"method": "r²SCAN+U", "program": "dft", "energy_above_hull_meV_per_atom": 42, "band_gap_eV": 2.45, "magnetic_order": "antiferromagnetic"}, "run_times": {"this_property": ["HSE06 single point with band energies (36 atoms, 20 k-points, bands at 6 k-points, spin-polarised): 96 s on 16 vCPUs (AMD EPYC)."]}}